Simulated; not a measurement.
{"formula": "Cs3GeF7", "space_group": "P4/mbm", "property": "band gap", "method": {"name": "HSE06, without phonons or spin–orbit coupling, but for the values that name the coupling", "program": "dft"}, "structure": {"cell": {"a": 8.349, "c": 6.26}, "sites": [["Cs", "2a", 0, 0, 0], ["Cs", "4h", 0.1924, 0.6924, 0.5], ["Ge", "2d", 0, 0.5, 0], ["F", "2b", 0, 0, 0.5], ["F", "4g", 0.1527, 0.6527, 0], ["F", "8k", 0.3924, 0.8924, 0.2054]], "relaxed_in": "r²SCAN", "starting_structure": "a measured one from the Crystallography Open Database"}, "values": {"band_gap_eV": 6.92, "gap_type": "direct", "valence_top_at": "Γ", "conduction_bottom_at": "Γ", "least_direct_gap_eV": 6.92, "band_gap_with_spin_orbit_eV": 6.92}, "ground_state": {"method": "r²SCAN", "program": "dft", "energy_above_hull_meV_per_atom": 0, "band_gap_eV": 5.66, "magnetic_order": "none"}, "notes_on_the_results": {"notes": ["Spin–orbit coupling doesn't change the gap in r²SCAN on this structure, and so is taken not to change HSE06's."], "on_the_method": {"known_error": "In our tests on 19 halides to which it gave over 6 eV, HSE06 was 2 eV narrower than the measured gap on average."}}, "run_times": {"this_property": ["HSE06 single point with band energies (22 atoms, 3×3×3 k-mesh, bands at 5 k-points): 30 s on 16 vCPUs (AMD EPYC).", "r²SCAN+SOC single point with band energies (22 atoms, 24 k-points, with a search for the band edges over many further k-points): 23 s on 16 vCPUs (AMD EPYC).", "Together these used 14 vCPU-minutes.", "Of these, the runs added for a study of the band edges with spin–orbit coupling (methods run: r²SCAN+SOC) used 6.1 vCPU-minutes.", "A calculation may also rest on runs that weren't added for it."]}}